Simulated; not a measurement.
{"formula": "Ag2NiVS4", "space_group": "P-42m", "property": "refractive index and optical absorption", "method": {"name": "r²SCAN by independent particles, moved to HSE06's gap, without excitons, local fields, phonons or spin–orbit coupling", "program": "dft", "known_error": "We have no test on magnets, and in our tests on 54 other crystals with direct gaps over 1.2 eV, it missed the refractive index measured below the gap by 3% on average."}, "notes": ["HSE06 can open a false gap in a magnetic chalcogenide, pnictide or intermetallic compound of V, Cr, Fe, Co or Ni that is really a metal, or make a real gap far too wide: in one of our tests three times the measured one.", "The onsets share the error of HSE06's gap. In our tests on 44 magnetic insulators of 3d metals, HSE06 missed the measured gap, mostly an edge of absorption, by 0.7 eV on average, and was usually too wide.", "The remaining notes are on the crystal's structure and ground state.", "r²SCAN's large moments can open a gap in a chalcogenide or pnictide of Fe, Co or Ni that is really a metal, as FeSe is, though a real gap may also be over twice as wide.", "r²SCAN can choose the wrong magnetic order, or give one to a crystal that really has none."], "caution": "Some of these results are doubtful; see the notes after them.", "values": {"refractive_index_at_long_wavelengths": 2.64, "electronic_permittivity": 6.97, "refractive_index_at_589_nm": 3.22, "refractive_index_at_589_nm_by_polarisation": {"across c": 3.53, "along c": 2.5}, "birefringence_at_long_wavelengths": 0.509, "birefringence_at_589_nm": 1.022, "abbe_number": null, "onset_of_direct_absorption_at_1_per_μm_eV": 1.66, "onset_above_band_gap_eV": 0.02, "onset_of_direct_absorption_at_10_per_μm_eV": 1.84, "direct_absorption_at_589_nm_per_μm": 10, "efficiency_of_an_ideal_solar_cell_0.5_μm_thick_by_direct_absorption_percent": 28.4}, "structure": {"cell": {"a": 5.912, "c": 5.423}, "sites": [["Ag", "2e", 0.5, 0, 0], ["Ni", "1b", 0.5, 0.5, 0.5], ["V", "1d", 0.5, 0.5, 0], ["S", "4n", 0.2902, 0.2902, 0.2521]], "relaxed_in": "r²SCAN", "starting_structure": "a calculated one from the Open Quantum Materials Database"}, "ground_state": {"method": "r²SCAN", "program": "dft", "energy_above_hull_meV_per_atom": 26, "magnetic_order": "antiferromagnetic"}, "notes_on_the_results": {"notes": ["Every transition is moved up by 1.34 eV, which makes the least direct gap 1.66 eV, as in HSE06. The band gap in HSE06 is 1.64 eV, and without phonons nothing is absorbed between the two.", "The transition across r²SCAN's least direct gap is weak: its Kane energy 2|p|²/m is 0.03 eV, as a mean over polarisations (0.04 across c and 0.00 along c). That is summed over the 2 transitions within about 0.03 eV of the lowest. The first transition at that point whose mean Kane energy is 1 eV or more lies 2.00 eV higher.", "Some polarisation reaches 1 per μm at 1.66 eV, and at 1.75 eV all of them do, a spread of 0.09 eV. By axis, it is first reached at 1.66 eV across c and 1.75 eV along c.", "Up to 9 eV, the mean ε₂, smoothed, has 5 peaks, of which the lowest in energy and the most prominent are 6.6 at 1.9 eV, 7.2 at 3.6 eV, 5.8 at 4.8 eV and 4.8 at 6.2 eV.", "Light of 589 nm lies above the direct gap, so the index there is the real part of a complex one, which we haven't tested and which can change fast with the wavelength. The mean index doesn't rise from 656 nm to 486, where it is 3.84 and 2.77, so it has no Abbe number.", "Sunlight (AM1.5G) offers 24.4 mA/cm² above the band gap of 1.64 eV, of which a film 500 nm thick on a mirror, with no reflection at its front, absorbs 23.0. With only the radiative loss of a perfect absorber with that gap, a film's efficiency would be 28.4%. That is as uncertain as the absorption near the edge.", "The shift exceeds the gap that it corrects, so the strength of the absorption near the edge is uncertain. Where that absorption is strong, the index is uncertain too, even at long wavelengths. In a magnet one shift for all transitions is crude, and those within an ion's own shell, which colour many such crystals, are missing. Its magnetic order, with its orbitals, has less symmetry than the given structure, and so adds to any difference between polarisations. Domains, or warmth, would average that part out.", "The remaining notes are on the crystal's structure and ground state.", "In its magnetic order, a distortion shifts atoms by up to 0.05 Å, which is averaged out in the structure that is given."]}, "run_times": {"this_property": ["HSE06 single point with band energies (32 atoms, 18 k-points, bands at 5 k-points, spin-polarised): 2.0 min on 32 vCPUs (AMD EPYC).", "r²SCAN single point with independent-particle optics, 2 runs (32 atoms, 64 k-points, spin-polarised): 1.9 min (1 k-point for the optics, 80 empty bands) and 60 min (179 empty bands) on 16 vCPUs (AMD EPYC).", "Together these used 18 vCPU-hours."]}}